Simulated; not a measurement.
{"formula": "Mn3TiO8", "space_group": "R-3m", "property": "magnetic ground state among collinear orders", "method": {"name": "r²SCAN+U+rVV10 (U = 1.7 eV on Mn and 1.4 eV on Ti)", "program": "dft", "known_error": "On oxides and halides with a U in our tests, it told rightly whether a magnet has a net moment or is an antiferromagnet in 158 of 184, missed measured ordered moments by 0.3 μB on average, and gave an order to 10 of 11 that really have none. Its competing phases and elements may have used any of our builds. Put on one zero, their energies agreed within 0.13 meV per atom in nine of ten, but about one magnetic run in fifty ended in another state."}, "notes": ["The moments are spins alone, and a site's is that within a sphere whose radius is about 0.4 of its atom's shortest bond.", "A label such as O1 counts that element's sites, in the structure's order.", "In our tests on oxides, the gap in r²SCAN with a U missed measured ones by 0.5 eV on average, and was about as often too wide as too narrow."], "caution": "Some of these results are doubtful; see the notes after them.", "values": {"magnetic_order": "antiferromagnetic", "kind_of_order_is_decided_in_this_method": true, "net_moment_μB_per_formula_unit": 0.0, "site_moments_μB": {"Mn": [2.69, -2.69], "Ti": [0.03, -0.03], "O1": [0.07, -0.07]}, "list_of_orders": [{"order": "the ground state's order (spins opposed in none of the Mn–Mn pairs at 2.90 Å and all at 4.72 Å)", "energy_meV_per_magnetic_atom": -0.8}, {"order": "parallel spins", "energy_meV_per_magnetic_atom": 0}, {"order": "spins opposed in 1/3 of the Mn–Mn pairs at 2.90 Å and 2/3 at 4.72 Å", "energy_meV_per_magnetic_atom": 7.3}, {"order": "spins opposed in 1/3 of the Mn–Mn pairs at 2.90 Å and 1/3 at 4.72 Å", "energy_meV_per_magnetic_atom": 7.8}]}, "structure": {"cell": {"a": 5.793, "c": 13.223}, "sites": [["Mn", "9d", 0.5, 0, 0.5], ["Ti", "3b", 0, 0, 0.5], ["O", "6c", 0, 0, 0.2382], ["O", "18h", 0.1626, 0.8374, 0.0952]], "relaxed_in": "r²SCAN+U+rVV10 (U = 1.7 eV on Mn and 1.4 eV on Ti)", "starting_structure": "a calculated one from the Alexandria database"}, "ground_state": {"method": "r²SCAN+U+rVV10", "program": "dft", "energy_above_hull_meV_per_atom": 122}, "notes_on_the_results": {"notes": ["By their coarse meshes of k-points, the list's energies can be several meV off.", "Another structure of this formula, one from the Materials Project in space group P6_3mc, lies 62 meV per atom below the crystal.", "Spins are parallel out to 2.90 Å, and opposed in all of the Mn–Mn pairs at 4.71 Å and in none at 5.02 Å. The spins form alternating (001) layers, 4.4 Å apart.", "This is the lowest state found from 14 collinear starts. The list's distances and energies, per Mn, are from rougher runs with fewer k-points, on the structure relaxed from parallel spins. With the two compared states relaxed and with the full k-points, this state lies 0.8 meV per Mn below parallel spins. The list leaves out further states, from +19.3 up."]}}